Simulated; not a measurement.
{"formula": "Gd2Zn(SO4)2(TeO3)2", "space_group": "P-1", "property": "relaxed structure and formation energy", "method": {"name": "r²SCAN", "program": "dft", "known_error": "On oxides and halides in our tests, it missed measured formation enthalpies by 0.07 eV per atom and volumes by 1% on average. Its competing phases and elements may have used any of our builds. Put on one zero, their energies agreed within 0.13 meV per atom in nine of ten, but about one magnetic run in fifty ended in another state."}, "notes": ["A learned potential took the relaxation's first steps, and DFT finished it. No distortion of lower symmetry was looked for, except any that an order of spins or orbitals brings, so the crystal may be unstable against one.", "The values with spin–orbit coupling rest on a further run, with no atom moved and the spins started along c. All the others leave it out.", "The hull is built from a list of measured and predicted phases of these elements, in the same method. Most of those were relaxed by a learned potential and then loosely by DFT, which in a few left the potential's cell as it was.", "A label such as O1 counts that element's sites, in the structure's order.", "Our list of phases has no other structure of this formula, so none was compared.", "The gap in r²SCAN is typically 20 to 30% too narrow, by our tests.", "With spin–orbit coupling a gap in r²SCAN is usually too narrow, so it needn't be nearer the real one than the gap without.", "r²SCAN can choose the wrong magnetic order, or give one to a crystal that really has none."], "caution": "Some of these results are doubtful; see the notes after them.", "structure": {"cell": {"a": 5.286, "b": 7.879, "c": 8.147, "alpha": 64.13, "beta": 73.21, "gamma": 85.59}, "sites": [["Gd", "2i", 0.0813, 0.2516, 0.5167], ["Zn", "1a", 0, 0, 0], ["Te", "2i", 0.4837, 0.7293, 0.1587], ["S", "2i", 0.2363, 0.7526, 0.7522], ["O", "2i", 0.1057, 0.5912, 0.7567], ["O", "2i", 0.1281, 0.7721, 0.9303], ["O", "2i", 0.1798, 0.9218, 0.589], ["O", "2i", 0.2503, 0.924, 0.1638], ["O", "2i", 0.253, 0.5627, 0.3921], ["O", "2i", 0.2801, 0.1923, 0.7512], ["O", "2i", 0.4764, 0.2688, 0.281]], "relaxed_in": "r²SCAN", "before_relaxation": {"source": "a calculated one from the Materials Project", "space_group": "P-1", "cell": {"a": 5.332, "b": 7.99, "c": 8.244, "alpha": 63.86, "beta": 73.38, "gamma": 85.35}, "sites": [["Gd", "2i", 0.0818, 0.2526, 0.5151], ["Zn", "1a", 0, 0, 0], ["Te", "2i", 0.4838, 0.7293, 0.1602], ["S", "2i", 0.2382, 0.7527, 0.7526], ["O", "2i", 0.1128, 0.5919, 0.7551], ["O", "2i", 0.1293, 0.7693, 0.931], ["O", "2i", 0.1779, 0.9216, 0.5905], ["O", "2i", 0.2495, 0.9243, 0.1654], ["O", "2i", 0.2508, 0.5621, 0.3923], ["O", "2i", 0.2784, 0.1934, 0.7495], ["O", "2i", 0.4742, 0.2668, 0.2799]]}}, "values": {"formation_energy_eV_per_atom": -2.053, "energy_above_hull_meV_per_atom": 0, "cohesive_energy_eV_per_atom": 4.9, "band_gap_eV": 4.35, "gap_is_direct": false, "least_direct_gap_eV": 4.42, "density_g_per_cm3": 5.25, "volume_Å3_per_atom": 13.9, "magnetic_order": "ferromagnetic", "kind_of_order_is_decided_in_this_method": false, "net_moment_μB_per_formula_unit": 14.0, "formation_energy_with_spin_orbit_eV_per_atom": -2.047, "band_gap_with_spin_orbit_eV": 4.2, "dimensions_of_bonding": 3, "is_polar": false, "nearest_neighbours_Å": {"S–O": 1.47, "Te–O": 1.88, "Zn–O": 2.02, "Gd–O": 2.3}, "neighbours": {"Gd": "8 O at 2.30 to 2.55 Å", "Zn": "6 O (2 at 2.02, 2 at 2.12 and 2 at 2.13 Å) [ZnO₆ octahedron, angles 85 to 95°]", "Te": "3 O (1 at 1.88, 1 at 1.89 and 1 at 1.90 Å) [TeO₃ trigonal pyramid]", "S": "4 O (3 at 1.47 and 1 at 1.50 Å)", "O1 and O7": "1 S at 1.47 Å and 1 Gd at 2.36 to 2.48 Å", "O2": "1 S at 1.47 Å and 1 Zn at 2.12 Å (S–O–Zn 135°)", "O3": "1 S at 1.50 Å and 2 Gd at 2.45 and 2.55 Å", "O4 and O6": "1 Te at 1.88 to 1.90 Å, 1 Zn at 2.02 to 2.13 Å and 1 Gd at 2.30 to 2.52 Å", "O5": "1 Te at 1.89 Å and 2 Gd at 2.35 and 2.37 Å"}, "shortest_distances_of_other_pairs_Å": {"Gd–Zn": 3.46, "Gd–Gd": 3.85}, "lowest_mixture_of_other_formulas": [{"formula": "Gd2Te4SO14", "space_group": "P-1", "share_of_atoms": 0.5, "formation_energy_eV_per_atom": -1.893}, {"formula": "Gd2(SO4)3", "space_group": "C2/c", "share_of_atoms": 0.405, "formation_energy_eV_per_atom": -2.289, "structure_is_by_analogy": true}, {"formula": "ZnO", "space_group": "P6_3mc", "share_of_atoms": 0.095, "formation_energy_eV_per_atom": -1.636, "structure_is_from": "the Materials Project"}], "energy_above_that_mixture_meV_per_atom": -24}, "notes_on_the_results": {"notes": ["The lowest orders that were compared lie within 1 meV per magnetic atom of each other, so in this method the crystal would order only below about 10 K, if at all, unless other pairs of spins couple more strongly.", "Through its 8 O, Gd shares edges with 2 Gd, 1 Zn, 1 Te and 1 S, and corners with 2 Te and 2 S. Through its 6 O, Zn shares edges with 2 Gd, and corners with 4 Te and 2 S. Through its 3 O, Te shares an edge with 1 Gd, and corners with 2 Gd and 2 Zn. Through its 4 O, S shares an edge with 1 Gd, and corners with 2 Gd and 1 Zn.", "The formation energy is relative to ferromagnetic hcp Gd, hcp Zn, trigonal Te, orthorhombic S₈ and O₂ molecules.", "The relaxed crystal is itself among the listed phases, one from the Materials Project, and the Materials Project or the COD lists a sample in its space group.", "The magnetic order is undecided, since the lowest states are too close to rank with confidence.", "The band gap runs from the top of the valence bands at the zone-boundary point k = (0, 0, 0.5) in the majority spin to the bottom of the conduction bands at the zone-boundary point k = (0.5, 0, 0.5) in the other. The least direct gap within one spin lies at the zone-boundary point k = (0, 0, 0.5). Here k is in the reciprocal axes of the conventional cell."]}, "run_times": {"relaxation_and_ground_state": ["The learned potential PET-OMat, first guess at the structure, which DFT may not use (21 atoms): 9 s on 4 vCPUs (Intel Xeon).", "r²SCAN single point, 24 runs (spin-polarised): from 10 s (21 atoms, 48 k-points, light settings) to 55 s (21 atoms, 140 k-points) on 16 vCPUs (AMD EPYC), summing to 6.9 min.", "r²SCAN relaxation (21 atoms, 45 k-points, spin-polarised, 7 steps): 19 s on 16 vCPUs (AMD EPYC).", "r²SCAN single point with band energies, 3 runs (21 atoms, spin-polarised): from 10 s (36 k-points, bands at 17 k-points) to 59 s (140 k-points, bands at 151 k-points) on 16 vCPUs (AMD EPYC), summing to 94 s.", "r²SCAN+SOC single point with band energies, 2 runs (21 atoms, 36 k-points): 3.2 min (bands at 17 k-points) and 19 min (with a search for the band edges over many further k-points) on 16 vCPUs (AMD EPYC).", "Together these used 8.2 vCPU-hours."]}}